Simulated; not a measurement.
{"formula": "La5Al9", "space_group": "R-3m", "property": "electric field gradients and quadrupole couplings", "method": {"name": "r²SCAN", "program": "dft", "known_error": "In our tests on 74 crystals, none a known magnet or with a U, 83 quadrupole couplings lay typically 10% from the measured ones, but small ones can be far off, and in four salts with nearly degenerate d orbitals Fe's Mössbauer splittings were mostly 1.6 to 3 times too large."}, "notes": ["The gradients are for atoms at rest. Vzz is the tensor's principal value of largest size. A coupling is the size of eQVzz/h, for the isotope's tabulated quadrupole moment Q (Stone, IAEA, INDC(NDS)-0833, 2021). A site's number counts its element's sites in the structure's order.", "The gradients are those of the magnetic state, whose order, uneven filling of the orbitals or slight distortion can give a site a gradient or an asymmetry that the structure's symmetry forbids. Where it makes a site's atoms differ, the largest is given. An NQR line leaves out the hyperfine field of that order, which would split it."], "caution": "Some of these results are doubtful; see the notes after them.", "values": {"sites": {"La1": {"Vzz_1e21_V_per_m2": -1.97, "asymmetry": 0.0, "isotope": "139La", "quadrupole_coupling_size_MHz": 9.81, "highest_NQR_line_MHz": 2.1}, "La2": {"Vzz_1e21_V_per_m2": 1.03, "asymmetry": 0.0, "isotope": "139La", "quadrupole_coupling_size_MHz": 5.14, "highest_NQR_line_MHz": 1.1}, "La3": {"Vzz_1e21_V_per_m2": 4.28, "asymmetry": 0.0, "isotope": "139La", "quadrupole_coupling_size_MHz": 21.3, "highest_NQR_line_MHz": 4.57}, "Al1": {"Vzz_1e21_V_per_m2": 1.73, "asymmetry": 0.0, "Vzz_axis": "along c", "isotope": "27Al", "quadrupole_coupling_size_MHz": 6.14, "highest_NQR_line_MHz": 1.84}, "Al2": {"Vzz_1e21_V_per_m2": 0.53, "asymmetry": 0.0, "Vzz_axis": "along c", "isotope": "27Al", "quadrupole_coupling_size_MHz": 1.87, "highest_NQR_line_MHz": 0.561}, "Al3": {"Vzz_1e21_V_per_m2": 1.52, "asymmetry": 0.24, "Vzz_axis": "at 73° to its shortest bond (to Al)", "isotope": "27Al", "quadrupole_coupling_size_MHz": 5.39, "highest_NQR_line_MHz": 1.6}}}, "structure": {"cell": {"a": 5.719, "c": 35.007}, "sites": [["La", "3a", 0, 0, 0], ["La", "6c", 0, 0, 0.1842], ["La", "6c", 0, 0, 0.2837], ["Al", "3b", 0, 0, 0.5], ["Al", "6c", 0, 0, 0.3721], ["Al", "18h", 0.1618, 0.8382, 0.0995]], "relaxed_in": "r²SCAN", "starting_structure": "a calculated one, made by putting other elements into a structure from the Materials Project or the Crystallography Open Database and relaxing it with the learned potential PET-OMat"}, "ground_state": {"method": "r²SCAN", "program": "dft", "energy_above_hull_meV_per_atom": 18, "magnetic_order": "ferromagnetic", "kind_of_order_is_decided_in_this_method": false}, "notes_on_the_results": {"notes": ["By Löwdin's projections, Al1's p orbital along the axis of Vzz holds 0.63 electrons, and the two across it 0.78 each on average; Al2's p orbital along the axis of Vzz holds 0.70 electrons, and the two across it 0.77 each on average; Al3's p orbital along the axis of Vzz holds 0.66 electrons, and the two across it 0.77 each on average. These counts move charge from anions to cations, so they compare only between sites with like neighbours, and to about 0.03 electron. In our tests an imbalance of under 0.2 electron followed the gradient poorly.", "At La1, La2 and La3, a coarser mesh of k-points may change the gradient by up to a quarter, or by 0.04 × 10²¹ V/m² where it is small.", "The remaining notes are on the crystal's structure and ground state.", "The magnetic order is undecided, since the lowest states are too close to rank with confidence. DFT often gives a metal weak moments that the real one lacks, so this one's may not be real."]}, "run_times": {"this_property": ["r²SCAN single point with electric field gradients, 2 runs (14 atoms, spin-polarised): 25 s (338 k-points) and 46 s (722 k-points) on 16 vCPUs (AMD EPYC).", "r²SCAN single point (14 atoms, 338 k-points, spin-polarised): 32 s on 16 vCPUs (AMD EPYC).", "Together these used 27 vCPU-minutes."]}}